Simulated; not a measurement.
{"material": "amorphous La₀.₈Sr₀.₂O₁.₄ on GaN", "family": "amorphous insulators on GaN and silicon carbide", "design": {"channel": "GaN", "host": "La", "guest": "Sr", "share": 0.2, "nitrogen": 0}, "what": "band alignment of amorphous La₀.₈Sr₀.₂O₁.₄ on GaN(0001)", "method": "The line-up is the mean of 10 stacks in r²SCAN, and the insulator's edges are the median of 6 vibrating cells in dielectric-dependent PBE0. All were quenched with the learned potential PET-MAD. The channel's edges are HSE06's, with spin–orbit coupling. The code is our DFT code, but for the channel's lattice and spin–orbit shift and the permittivity, which are VASP's. The interfaces are abrupt, with no interlayer. A stack has a gap if r²SCAN gives it over 0.3 eV at its one k-point. The others are averaged in, and the barriers are unsound if they are the majority. The optical permittivity is from r²SCAN in VASP.", "check_against_measurements": {"summary": "Barriers for holes were compared with 18 photoemission values from three groups, mostly of simple oxides on GaN. A change of insulator within one group's values was 0.63 eV off, against 1.03 eV for predicting no change, but among the metal oxides alone it was hardly better than predicting no change. Barriers for electrons failed the same check (1.6 eV off, no better than no change), and oxynitrides, the interface's own dipole and the other properties are unchecked.", "properties": {"barrier for holes": {"bar": "missed, with an error in a change of 0.63 eV, where 0.5 was allowed and predicting no change gives 1.03", "least_change_taken_as_resolved": "0.65 eV"}}, "failed": {"barrier for electrons": "an error in a change of 1.63 eV, against a bar of 0.50 and 1.60 for predicting no change"}}, "known_limit": "Against 12 measured cases on GaN and SiC, ten of this method's conduction edges were within about 0.8 eV, as often high as low. MgO's was about 3 eV too low, and that of an oxide of Al and Ti 1.5 eV too high. So a change in the barrier for electrons between insulators was no better than predicting none.", "caveats": ["By our own rule, a cell is partly crystallised if its cations' strongest Bragg peak is over half a perfect crystal's. Glassy ones have 0.15 to 0.4 of it, and some lie between.", "The hybrid's gaps of these glasses can miss those of real films by about 2 eV either way. Silica's is 9.9 eV against a measured 8.9 (Afanas'ev and Stesmans, 2000), and MgO's barriers on GaN are 2.3 eV for holes and 0.1 for electrons, against a measured 1.2 and 2.8 (Supardan and colleagues, 2019)."], "against_photoemission": "This very pair wasn't compared. In the check's La₂O₃ on GaN, the barrier for holes is 0.97 eV below one group's measured value. This design may miss by another amount.", "percent_of_stacks_with_a_gap": 100.0, "channel_gap_ev": 3.154, "values": {"electron_barrier_ev": 1.692, "hole_barrier_ev": 0.085, "insulator_gap_ev": 4.931, "density_g_cm3": 5.525, "optical_permittivity": 3.875}, "standard_errors_of_sampling": {"electron_barrier_ev": 0.105, "hole_barrier_ev": 0.098, "insulator_gap_ev": 0.025, "density_g_cm3": 0.068, "optical_permittivity": 0.041}, "partly_crystallised_but_counted_with_the_rest": {"stacks": "1 of 10", "cells_of_the_glass": "2 of 6"}, "definitions": "The barrier for holes is the channel's valence edge less the insulator's, and that for electrons is the insulator's conduction edge less the channel's. By our own rule, the glass's valence edge passes over one filled level for every 20 anions, which in oxides usually puts it 0.2 to 0.7 eV under the highest, and with nitrogen can put it further. Its conduction edge passes over up to as many empty levels that are spread over fewer than ten atoms.", "run_times": ["r²SCAN and HSE06 on the channel's crystal in our DFT code (4 atoms): 11 s on 16 vCPUs (Intel Xeon).", "melt, quench and vibrations of the glass with PET-MAD, 6 runs (96 atoms): 636 to 1,810 s each on 4 vCPUs (AMD EPYC, Intel Xeon).", "r²SCAN relaxation of the glass in our DFT code, 6 runs (96 atoms): 175 to 1,143 s each on 16 vCPUs (Intel Xeon).", "levels of the glass in our DFT code, once with HSE06 and twice with dielectric-dependent PBE0, 6 runs (96 atoms): 514 to 843 s each on 16 vCPUs (Intel Xeon).", "melt and quench of the insulator on the channel with PET-MAD, 10 runs (273 atoms): 1,053 to 2,240 s each on 16 vCPUs (AMD EPYC).", "r²SCAN relaxation of the stack in our DFT code, 10 runs (363 atoms): 537 to 1,832 s each on 16 vCPUs (AMD EPYC, Intel Xeon)."]}